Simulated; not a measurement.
{"formula": "Cr2Pt9Au", "space_group": "P4/mmm", "property": "Mössbauer parameters", "of": {"nucleus": "197Au"}, "method": {"name": "r²SCAN", "program": "dft", "known_error": "Those of linear gold(I) were 11 to 38% too small, and those of square-planar gold(III) up to 1.9 mm/s off, most of all where the measured one is near zero. These runs use the DFT code's usual PAW data, as the ground state did."}, "notes": ["The hyperfine field rests on the calculated magnetic order, leaves out its orbital and dipolar parts, which can be as large, and isn't given as a value. It has hardly been tested at this nucleus, and may be several times off.", "Spin–orbit coupling is left out, which can move the gradients at and beside Pt and Au. In our tests it moved some heavy elements' by next to nothing, and Bi's in Bi₂Se₃ by over half.", "The gradients are those of the magnetic state, whose order, uneven filling of the orbitals or slight distortion can give a site a gradient or an asymmetry that the structure's symmetry forbids.", "The remaining notes are on the crystal's structure and ground state.", "r²SCAN puts the magnetic metals Cr, Fe and Co too low in energy beside many of their compounds, so one that has been made can seem unstable, most of all where that element is among its competing phases.", "r²SCAN can give a metal moments that are too large, or that the real one lacks, and can choose the wrong order."], "values": {"sites": {"Au": {"isomer_shift_mm_per_s": null, "quadrupole_splitting_mm_per_s": 0.48, "Vzz_1e21_V_per_m2": 4.56, "asymmetry": 0, "Vzz_axis": "along c", "contact_hyperfine_field_T": null}}}, "structure": {"cell": {"a": 3.926, "c": 11.807}, "sites": [["Cr", "2g", 0, 0, 0.334], ["Pt", "1c", 0.5, 0.5, 0], ["Pt", "2e", 0, 0.5, 0.5], ["Pt", "2h", 0.5, 0.5, 0.3375], ["Pt", "4i", 0, 0.5, 0.1753], ["Au", "1a", 0, 0, 0]], "relaxed_in": "r²SCAN", "starting_structure": "a calculated one from the Alexandria database"}, "ground_state": {"method": "r²SCAN", "program": "dft", "energy_above_hull_meV_per_atom": 20, "magnetic_order": "antiferromagnetic"}, "notes_on_the_results": {"notes": ["The parameters are for atoms at rest. Velocities are for the γ ray of 77.3 keV. The splitting has the sign of eQVzz, for the ground level's tabulated quadrupole moment Q of +547 mb (Stone, IAEA, INDC(NDS)-0833, 2021).", "At Au the isomer shift comes out as +0.06 mm/s.", "At Au the calculation gives a contact hyperfine field of zero.", "By Löwdin's projections in the DFT code, Au's d orbitals hold 9.67 electrons, and dxy + dx²−y² − (dxz + dyz)/2 − dz² is −0.01, with z along the axis of Vzz. These counts move charge from anions to cations, so they compare only between sites with like neighbours, and to about 0.03 electron. A positive imbalance makes Vzz more positive, but uneven p orbitals, which aren't counted, often outweigh it.", "The isomer shift is against a source in Pt, from the density at the nucleus by a straight line that is fitted to the measured shifts of 12 sites. It misses those by nearly a fifth of their range, so the shift isn't given as a value."]}, "run_times": {"this_property": ["r²SCAN single point with electric field gradients (24 atoms, 512 k-points, spin-polarised): 2.5 min on 16 vCPUs (Intel Xeon).", "r²SCAN single point with electric field gradients on a coarser k-mesh as a check (24 atoms, 294 k-points, spin-polarised): 70 s on 16 vCPUs (Intel Xeon).", "r²SCAN single point (24 atoms, 294 k-points, spin-polarised): 86 s on 16 vCPUs (AMD EPYC).", "Together these used 81 vCPU-minutes."]}}